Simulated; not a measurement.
{"material": "amorphous SiO₂/largely crystalline HfO₂ with an oxide layer of 50% Sc and 50% Zr", "family": "dipole layers between amorphous silica and largely crystalline hafnia", "design": {"dopant": "Sc", "codopant": "Zr", "share": 50}, "added_cations_1e14_per_cm2": {"Sc": 3.63, "Zr": 3.63}, "method": "Learned potentials made this structure. NEP89 quenched the two films, and PET-MAD relaxed them, and then, with every mass set to 25 u, melted the middle of the stack at 5000 K, held it at 3200 K for 4.5 ps, cooled it to 1400 K in 9 ps and then to 100 K, and relaxed it. r²SCAN at 500 eV (PAW, Γ point, dipole correction) then relaxed it for up to 12 steps, towards 0.12 eV/Å. Atoms tagged 0 stayed where the potentials put them, and those tagged 2 moved as one body. The undoped stacks' and crystalline oxides' values were calculated beforehand in the DFT code, with the same PAW files. A threshold shift is the vacuum step of a blank, which is the same stack with a layer of HfO₂, less this stack's.", "check_against_measurements": "This method missed its check: for six elements, differences between mean shifts were 0.32 V off, where 0.25 was allowed and predicting no change gives 0.44. That supports a large change's direction, and not its size. The other quantities are unchecked. Measured with Sc alone, in other stacks: −0.05 V for a whole film of its oxide, with fixed charge taken out (Adachi et al., ECS Transactions 11(4), 157, 2007). No measured shift was compared for Zr.", "limits": "There is no silicon channel, gate metal or fixed charge, and the layer was put at the interface by hand. The potentials have no explicit long-range electrostatics. PET-MAD's energies favour large dipoles more than r²SCAN's do, so it probably exaggerates differences between layers. The slab's free faces can set its gap. The melt's height is fixed by an assumed volume for each oxide, which the added thickness mostly repeats.", "note": "This is one small glass. Its step scatters from glass to glass by 0.6 to 1.2 V, depending on the layer, so only the mean of many is a prediction. A state's shares are as the DFT code divides it among the atoms, and another division would give other shares.", "zero_of_the_shifts": "The blank only adds HfO₂ to HfO₂, which should shift nothing, yet its vacuum step lies 0.26 ± 0.05 V from that of the stack with no layer, for an unknown cause. So the zero of these shifts is unsure by about that much, and those from the blank were mostly more negative than the measured ones. This layer's mean shift is negative from the blank and positive from the stack with no layer, so the calculation doesn't show which way it moves a threshold.", "threshold_shift_of_all_cells_V": {"mean": -0.01, "standard_error": 0.059, "cells": 127, "mean_from_the_stack_with_no_layer": 0.251}, "r2SCAN": {"vacuum_step_hafnia_less_silica_eV": -1.183, "slab_gap_eV": 4.429, "highest_filled_state_shares": {"O": 0.94, "Si": 0.0, "Hf": 0.03, "Sc": 0.01, "Zr": 0.02}, "lowest_empty_state_shares": {"O": 0.41, "Si": 0.0, "Hf": 0.57, "Sc": 0.01, "Zr": 0.01}, "threshold_shift_V": -0.639, "largest_force_left_eV_per_angstrom": 0.104, "dopants": {"Sc": {"effective_coordination_number": 4.53, "oxygen_bond_angstrom": 2.046, "share_of_its_oxygens_on_Si": 0.45, "share_of_its_oxygens_on_Hf": 0.6}, "Zr": {"effective_coordination_number": 5.34, "oxygen_bond_angstrom": 2.08, "share_of_its_oxygens_on_Si": 0.3, "share_of_its_oxygens_on_Hf": 0.65}}, "Si_O_Si_bridges": 41, "oxygens_on_one_Si": 14, "O_O_bonds": 0}, "structure_from_the_learned_potentials": {"cell_angstrom": [10.5, 10.5, 29.0], "elements": "O O Si O O O O O O Si Si Si Si O O Si O Si O O O Si Si O O Si O O Si O O O O Si O Si Si O O Si O O O O O O O O Si O O O Si O O O O Si Si Si Si O Si Si O O O O O Si O O Hf O O Hf O Hf Hf O O O Hf Hf O O Hf O Hf O Hf O O O Hf O Hf O O O O O Hf O O O O O O O O O O O O O O O O Hf O O Hf Hf O O O Hf O O Hf Hf O O O Hf O O Hf Hf O Hf Hf Hf O O Sc O O Zr Sc O O O Sc Zr O O O Zr O O O O Zr Sc", "tags": "1100100101001000111011101110101010011110011010010110010101100001001110102121212121212111222222121111122122221112111121111112112222112222122121221111111111111111111111", "positions_angstrom": [[0.312, 0.776, 15.085], [4.238, 8.449, 9.955], [0.344, 5.976, 6.242], [9.718, 9.804, 5.431], [3.003, 1.994, 8.355], [4.152, 6.838, 7.929], [7.251, 0.693, 5.315], [0.206, 5.035, 9.815], [0.529, 8.757, 7.549], [7.346, 10.375, 11.29], [0.458, 9.596, 8.922], [3.5, 6.407, 6.502], [1.413, 5.784, 15.484], [6.832, 5.11, 6.792], [0.654, 3.058, 7.974], [5.507, 4.121, 6.661], [6.799, 10.417, 9.782], [9.439, 8.527, 11.283], [8.148, 5.534, 9.269], [6.113, 8.684, 7.935], [1.46, 2.217, 10.456], [3.848, 3.237, 9.02], [9.275, 5.474, 10.476], [4.323, 5.068, 6.045], [6.704, 2.553, 16.209], [2.69, 8.174, 10.47], [0.043, 6.243, 16.31], [5.189, 3.599, 8.169], [1.436, 1.962, 8.844], [5.562, 2.706, 5.789], [9.189, 5.544, 14.004], [8.28, 10.356, 7.518], [8.468, 0.942, 11.623], [6.818, 10.139, 8.202], [4.544, 0.043, 5.399], [2.561, 2.926, 11.46], [6.284, 0.599, 13.908], [6.038, 10.489, 12.336], [9.682, 9.18, 9.806], [5.759, 1.071, 5.952], [3.595, 9.379, 7.549], [5.484, 9.961, 14.744], [3.997, 2.858, 10.621], [9.48, 6.137, 7.172], [2.484, 2.276, 12.925], [8.721, 3.647, 7.522], [3.735, 7.748, 5.54], [9.564, 6.927, 11.168], [0.486, 8.895, 5.915], [8.831, 4.452, 11.646], [10.428, 9.23, 12.393], [1.92, 6.02, 6.72], [4.563, 8.34, 8.353], [7.827, 0.582, 14.292], [1.916, 9.595, 5.47], [2.794, 4.496, 9.013], [0.292, 7.362, 5.346], [1.792, 5.199, 10.093], [6.248, 3.245, 14.815], [8.717, 0.44, 6.047], [3.476, 9.358, 5.921], [0.119, 4.393, 5.764], [10.071, 3.192, 6.758], [8.92, 4.139, 13.264], [9.642, 1.796, 6.045], [0.574, 0.648, 8.545], [2.114, 6.762, 10.026], [2.779, 8.251, 12.062], [7.481, 3.638, 13.833], [8.234, 5.179, 7.659], [7.884, 8.863, 11.638], [5.866, 0.78, 7.548], [6.669, 5.949, 22.158], [10.163, 0.401, 20.06], [4.92, 7.063, 21.867], [6.896, 6.762, 18.168], [6.667, 4.576, 23.63], [4.834, 4.432, 19.516], [1.421, 3.286, 23.258], [10.119, 8.358, 19.895], [3.171, 4.576, 23.629], [6.73, 0.43, 19.751], [8.42, 8.536, 23.254], [10.224, 1.708, 18.523], [1.422, 9.791, 21.672], [1.358, 0.323, 18.015], [8.478, 9.485, 19.407], [8.445, 2.558, 18.207], [3.168, 5.949, 22.156], [3.169, 9.826, 23.63], [10.17, 0.703, 22.154], [10.17, 4.579, 23.631], [3.17, 2.136, 23.685], [6.67, 7.385, 23.683], [1.411, 9.472, 19.571], [1.421, 4.54, 21.674], [4.885, 6.354, 15.629], [10.132, 5.626, 20.084], [6.527, 3.202, 19.665], [1.334, 2.873, 18.0], [6.868, 6.742, 16.106], [8.418, 4.541, 21.675], [8.42, 3.285, 23.258], [3.243, 8.485, 19.502], [10.17, 2.137, 23.682], [3.169, 7.385, 23.681], [4.92, 1.814, 21.868], [10.17, 7.388, 23.682], [4.716, 2.995, 17.966], [3.12, 9.885, 13.85], [6.542, 8.44, 19.287], [8.418, 9.79, 21.67], [5.516, 2.013, 13.996], [1.076, 8.276, 17.906], [4.316, 8.238, 16.895], [3.177, 0.49, 19.95], [8.419, 7.065, 21.867], [3.248, 5.722, 20.024], [6.679, 5.696, 19.984], [3.08, 1.788, 18.255], [8.493, 5.473, 18.081], [3.141, 3.173, 19.812], [6.446, 1.926, 18.066], [6.669, 0.7, 22.158], [9.859, 8.581, 14.998], [4.787, 0.366, 17.817], [10.169, 9.829, 23.624], [1.421, 8.536, 23.254], [4.919, 9.787, 21.673], [1.421, 1.817, 21.867], [0.122, 9.666, 16.448], [1.443, 4.272, 19.633], [4.921, 4.538, 21.672], [6.67, 2.135, 23.684], [6.67, 9.826, 23.629], [4.92, 8.533, 23.257], [10.204, 3.129, 19.962], [8.419, 1.816, 21.867], [3.169, 0.7, 22.158], [10.22, 6.778, 18.419], [1.419, 7.065, 21.866], [4.91, 9.673, 19.507], [10.169, 5.951, 22.158], [4.921, 3.284, 23.256], [4.994, 5.866, 17.951], [1.433, 4.177, 15.242], [4.569, 8.932, 12.938], [5.256, 4.496, 15.04], [2.863, 6.14, 16.17], [3.779, 9.925, 15.882], [3.085, 6.928, 18.147], [1.89, 9.101, 15.686], [9.991, 2.895, 13.514], [4.76, 7.359, 13.987], [8.854, 6.847, 15.351], [1.414, 8.582, 13.72], [8.618, 8.011, 17.825], [2.958, 1.428, 16.082], [1.76, 9.316, 9.85], [8.389, 4.147, 19.617], [9.165, 0.02, 17.744], [1.416, 6.676, 14.112], [2.151, 4.512, 11.528], [1.452, 5.697, 18.294], [1.664, 2.317, 14.736], [9.447, 0.942, 13.341]]}, "structure_after_r2SCAN": {"cell_angstrom": [10.5, 10.5, 29.0], "elements": "O O Si O O O O O O Si Si Si Si O O Si O Si O O O Si Si O O Si O O Si O O O O Si O Si Si O O Si O O O O O O O O Si O O O Si O O O O Si Si Si Si O Si Si O O O O O Si O O Hf O O Hf O Hf Hf O O O Hf Hf O O Hf O Hf O Hf O O O Hf O Hf O O O O O Hf O O O O O O O O O O O O O O O O Hf O O Hf Hf O O O Hf O O Hf Hf O O O Hf O O Hf Hf O Hf Hf Hf O O Sc O O Zr Sc O O O Sc Zr O O O Zr O O O O Zr Sc", "tags": "1100100101001000111011101110101010011110011010010110010101100001001110102121212121212111222222121111122122221112111121111112112222112222122121221111111111111111111111", "positions_angstrom": [[0.328, 0.88, 14.998], [4.25, 8.473, 9.95], [0.344, 5.976, 6.242], [9.718, 9.804, 5.431], [3.002, 1.994, 8.344], [4.152, 6.838, 7.929], [7.251, 0.693, 5.315], [0.22, 5.114, 9.736], [0.529, 8.757, 7.549], [7.374, 10.438, 11.262], [0.458, 9.596, 8.922], [3.5, 6.407, 6.502], [1.459, 5.932, 15.387], [6.832, 5.11, 6.792], [0.654, 3.058, 7.974], [5.507, 4.121, 6.661], [6.802, 10.429, 9.77], [9.436, 8.572, 11.261], [8.15, 5.553, 9.258], [6.113, 8.684, 7.935], [1.46, 2.23, 10.445], [3.845, 3.242, 9.004], [9.304, 5.524, 10.436], [4.323, 5.068, 6.045], [6.778, 2.674, 16.106], [2.702, 8.198, 10.461], [0.102, 6.413, 16.218], [5.189, 3.599, 8.169], [1.436, 1.96, 8.837], [5.562, 2.706, 5.789], [9.224, 5.602, 13.964], [8.28, 10.356, 7.518], [8.509, 1.0, 11.558], [6.818, 10.139, 8.202], [4.544, 0.043, 5.399], [2.561, 2.966, 11.427], [6.31, 0.685, 13.848], [6.064, 10.589, 12.28], [9.661, 9.197, 9.774], [5.759, 1.071, 5.952], [3.595, 9.379, 7.549], [5.511, 10.044, 14.667], [3.996, 2.884, 10.602], [9.48, 6.137, 7.172], [2.501, 2.333, 12.895], [8.721, 3.647, 7.522], [3.735, 7.748, 5.54], [9.562, 6.973, 11.147], [0.486, 8.895, 5.915], [8.911, 4.483, 11.596], [10.436, 9.309, 12.328], [1.92, 6.02, 6.72], [4.563, 8.34, 8.353], [7.853, 0.652, 14.229], [1.916, 9.595, 5.47], [2.798, 4.506, 8.972], [0.292, 7.362, 5.346], [1.804, 5.232, 10.04], [6.301, 3.342, 14.711], [8.717, 0.44, 6.047], [3.476, 9.358, 5.921], [0.119, 4.393, 5.764], [10.071, 3.192, 6.758], [8.981, 4.202, 13.211], [9.642, 1.796, 6.045], [0.574, 0.648, 8.545], [2.151, 6.788, 9.99], [2.784, 8.302, 12.042], [7.534, 3.673, 13.713], [8.234, 5.179, 7.659], [7.893, 8.924, 11.636], [5.866, 0.78, 7.548], [6.726, 6.169, 22.025], [10.216, 0.615, 19.932], [4.977, 7.283, 21.734], [6.938, 6.976, 18.038], [6.725, 4.796, 23.497], [4.89, 4.633, 19.385], [1.479, 3.506, 23.125], [10.164, 8.565, 19.777], [3.228, 4.797, 23.496], [6.784, 0.644, 19.64], [8.477, 8.756, 23.121], [10.269, 1.92, 18.397], [1.48, 10.011, 21.538], [1.396, 0.512, 17.892], [8.529, 9.687, 19.29], [8.494, 2.779, 18.1], [3.226, 6.169, 22.022], [3.226, 10.046, 23.497], [10.227, 0.923, 22.021], [10.227, 4.799, 23.498], [3.227, 2.356, 23.552], [6.727, 7.606, 23.55], [1.461, 9.684, 19.45], [1.478, 4.76, 21.541], [4.945, 6.47, 15.504], [10.169, 5.824, 19.954], [6.582, 3.418, 19.552], [1.388, 3.069, 17.876], [6.912, 6.911, 15.984], [8.475, 4.761, 21.542], [8.477, 3.505, 23.124], [3.298, 8.698, 19.363], [10.227, 2.357, 23.549], [3.226, 7.605, 23.547], [4.977, 2.034, 21.734], [10.227, 7.608, 23.549], [4.778, 3.191, 17.842], [3.16, 9.984, 13.763], [6.586, 8.658, 19.146], [8.475, 10.01, 21.537], [5.544, 2.1, 13.934], [1.126, 8.462, 17.808], [4.364, 8.397, 16.76], [3.225, 0.704, 19.825], [8.476, 7.285, 21.733], [3.314, 5.933, 19.893], [6.743, 5.917, 19.849], [3.138, 1.984, 18.125], [8.538, 5.68, 17.934], [3.2, 3.383, 19.68], [6.504, 2.116, 17.977], [6.727, 0.92, 22.024], [9.899, 8.704, 14.913], [4.832, 0.552, 17.705], [10.226, 10.049, 23.49], [1.478, 8.756, 23.121], [4.977, 10.007, 21.54], [1.478, 2.037, 21.734], [0.128, 9.803, 16.366], [1.498, 4.464, 19.506], [4.978, 4.758, 21.539], [6.728, 2.356, 23.55], [6.728, 10.047, 23.496], [4.978, 8.753, 23.123], [10.26, 3.33, 19.839], [8.477, 2.036, 21.733], [3.227, 0.92, 22.025], [10.268, 6.973, 18.305], [1.477, 7.286, 21.732], [4.958, 9.874, 19.387], [10.226, 6.171, 22.025], [4.978, 3.504, 23.123], [5.052, 6.051, 17.816], [1.452, 4.328, 15.164], [4.6, 9.018, 12.843], [5.339, 4.617, 14.924], [2.916, 6.289, 16.052], [3.794, 10.084, 15.779], [3.138, 7.124, 18.026], [1.908, 9.248, 15.609], [10.058, 2.974, 13.484], [4.843, 7.436, 13.849], [8.889, 6.959, 15.266], [1.432, 8.706, 13.668], [8.669, 8.212, 17.702], [2.984, 1.589, 15.978], [1.758, 9.326, 9.844], [8.444, 4.366, 19.485], [9.201, 0.224, 17.641], [1.439, 6.796, 14.004], [2.135, 4.544, 11.478], [1.505, 5.899, 18.188], [1.644, 2.459, 14.672], [9.475, 1.019, 13.28]]}, "run_times": ["melt and quench of 2 cells with the learned potential PET-MAD, 64 runs (166 atoms): 2,042 to 5,586 s each on 4 vCPUs (AMD EPYC, Intel Xeon).", "r²SCAN relaxation, 128 runs (166 atoms): 121 to 901 s each on 16 vCPUs (AMD EPYC, Intel Xeon).", "HSE06 single point, 4 runs (166 atoms): 577 to 1,641 s each on 16 vCPUs (AMD EPYC, Intel Xeon)."]}